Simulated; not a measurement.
{"formula": "AgGe2As3", "space_group": "Cc", "property": "plasma frequency and Fermi velocity", "method": {"name": "r²SCAN", "program": "The DFT code and BoltzTraP2 26.3.1", "known_error": "In our tests on 28 metals, its plasma frequencies missed the measured ones by 13% in the median and were mostly too high, most of all in the magnets Fe and FeSn, at 1.7 and 2.6 times the measured."}, "notes": ["BoltzTraP2 interpolated the bands from 1567 irreducible k-points. The sums over the Fermi surface are at 300 K, without spin–orbit coupling. The plasma frequency is Drude's, unscreened. All electrons are taken to have one mean free path λ, which isn't calculated. Correlations that make electrons heavier are left out."], "caution": "Some of these results are doubtful; see the notes after them.", "values": {"plasma_frequency_eV": 1.02, "rms_fermi_velocity_1e5_m_per_s": 4.16, "resistivity_times_mean_free_path_1e-16_ohm_m2": 215, "lowest_plasma_frequency_eV": 0.81, "highest_plasma_frequency_eV": 1.32, "resistivity_times_mean_free_path_along_best_axis_1e-16_ohm_m2": 130, "resistivity_times_mean_free_path_along_worst_axis_1e-16_ohm_m2": 329}, "structure": {"cell": {"a": 7.02, "b": 12.305, "c": 6.979, "beta": 107.91}, "sites": [["Ag", "4a", 0, 0.0816, 0], ["Ge", "4a", 0.0047, 0.2552, 0.5014], ["Ge", "4a", 0.4807, 0.0839, 0.4984], ["As", "4a", 0.1179, 0.422, 0.3728], ["As", "4a", 0.1223, 0.0931, 0.3806], ["As", "4a", 0.1274, 0.2554, 0.8802]], "relaxed_in": "r²SCAN", "starting_structure": "a calculated one from the Alexandria database"}, "ground_state": {"method": "r²SCAN", "program": "dft", "energy_above_hull_meV_per_atom": 73, "magnetic_order": "none"}, "notes_on_the_results": {"notes": ["The plasma frequency is 1.32 eV at 7° from the normal to the ab plane, 0.83 at 7° from a and 0.81 along b, with a root mean square of 1.02. On their own k-mesh, these sums have 0.055 states per eV and atom at the Fermi level.", "The resistivity times λ is 130 × 10⁻¹⁶ Ω m² at 4° from the normal to the ab plane, 308 at 4° from a and 329 along b, with a harmonic mean of 215.", "In this method it has few carriers, whose number rests on a slight overlap of the bands, so these figures are only rough."]}, "run_times": {"this_property": ["r²SCAN single point with band energies, 8 runs (12 atoms, 192 k-points): from 21 s (bands at 88 k-points) to 1.8 min (bands at 784 k-points) on 16 vCPUs (AMD EPYC), summing to 7.3 min.", "BoltzTraP2, band interpolation and Boltzmann transport, 4 runs (12 atoms, 4 bands): from 2 s (88 irreducible k-points) to 16 s (1,567 irreducible k-points) on 4 vCPUs (AMD EPYC), summing to 24 s.", "Together these used 2.0 vCPU-hours."]}}